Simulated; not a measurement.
{"formula": "FeCo6Zn", "space_group": "P-6m2", "property": "magnetic ground state among collinear orders", "method": {"name": "r²SCAN", "program": "dft", "known_error": "On metals of V to Ni other than oxides and halides in our tests, it told rightly whether a magnet has a net moment or is an antiferromagnet in 82 of 96, made strong magnets' net moments 14% too large on average, and gave moments to 13 of 22 that have no magnetic order. Its competing phases and elements may have used any of our builds. Put on one zero, their energies agreed within 0.13 meV per atom in nine of ten, but about one magnetic run in fifty ended in another state."}, "notes": ["The moments are spins alone, and a site's is that within a sphere whose radius is about 0.4 of its atom's shortest bond.", "A label such as Co1 counts that element's sites, in the structure's order.", "Moments that are too large can reverse the polarisation's sign, as they do in iron.", "r²SCAN puts the magnetic metals Cr, Fe and Co too low in energy beside many of their compounds, so one that has been made can seem unstable, most of all where that element is among its competing phases.", "In our tests r²SCAN made most magnetic metals' net moments too large, a few by over half. A weak moment can be several times too large, and even a large one may not be real."], "caution": "Some of these results are doubtful; see the notes after them.", "structure": {"cell": {"a": 5.005, "c": 4.103}, "sites": [["Fe", "1a", 0, 0, 0], ["Co", "3j", 0.5025, 0.4975, 0], ["Co", "3k", 0.8319, 0.1681, 0.5], ["Zn", "1d", "1/3", "2/3", 0.5]], "relaxed_in": "r²SCAN", "starting_structure": "a calculated one from the Alexandria database"}, "values": {"magnetic_order": "ferromagnetic", "kind_of_order_is_decided_in_this_method": true, "net_moment_μB_per_formula_unit": 13.18, "magnetisation_T": 1.73, "site_moments_μB": {"Fe": 2.92, "Co1": 1.88, "Co2": 1.85, "Zn": -0.06}, "spin_polarisation_at_fermi_level_percent": -68, "list_of_orders": [{"order": "parallel spins", "energy_meV_per_magnetic_atom": 0}, {"order": "spins opposed in none of the Co1–Co1 pairs at 2.47 Å, 1/3 of the Co1–Fe pairs at 2.50 Å and none of the Co1–Co2 pairs at 2.50 Å", "energy_meV_per_magnetic_atom": 114}, {"order": "spins opposed in none of the Co1–Co1 pairs at 2.47 Å, none of the Co1–Fe pairs at 2.50 Å and half of the Co1–Co2 pairs at 2.50 Å", "energy_meV_per_magnetic_atom": 131}, {"order": "Co opposed to Fe (spins opposed in none of the Co1–Co1 pairs at 2.47 Å, all of the Co1–Fe pairs at 2.50 Å and none of the Co1–Co2 pairs at 2.50 Å)", "energy_meV_per_magnetic_atom": 148}]}, "ground_state": {"method": "r²SCAN", "program": "dft", "energy_above_hull_meV_per_atom": 138}, "notes_on_the_results": {"notes": ["By their coarse meshes of k-points, the list's energies can be several meV off.", "The polarisation is averaged over about 0.1 eV, and is negative since it favours the minority spin.", "This is the lowest state found from 12 collinear starts. The list's distances and energies, per Fe or Co atom, are from rougher runs with fewer k-points, on the structure relaxed from parallel spins. With the two compared states relaxed and with the full k-points, the best other state lies 91 meV per Fe or Co atom higher. The list leaves out further states, from +145 up."]}}